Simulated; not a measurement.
{"formula": "AuAlTe2", "space_group": "P1", "property": "Bader charges", "method": {"name": "r²SCAN+rVV10, with Bader's analysis of the density", "program": "our DFT code", "known_error": "In our tests on over 100 crystals, our DFT code's and VASP's mean charges of an element differed by 0.01 e in the median, and by about 0.3 e at most, in perchlorates, where our DFT code's match a calculation with all the electrons."}, "notes": ["Sites are numbered by element in the order of the structure's list, and are given only where an element's atoms differ by 0.05 e or more.", "A Bader charge is not an oxidation state: in a salt it's usually smaller, and in an alloy it also counts how the atoms share the space.", "Our own script averages the atoms' charges, and gives any maximum of the density on a bond between two like atoms of a non-metal or metalloid to those atoms.", "The values leave out spin–orbit coupling.", "The remaining notes are on the crystal's structure and ground state.", "Without spin–orbit coupling, a narrow gap in r²SCAN+rVV10 of a compound of Sb, Te, Hg or Tl can be too wide as well as too narrow."], "structure": {"cell": {"a": 6.104, "b": 6.203, "c": 6.497, "alpha": 84.17, "beta": 87.1, "gamma": 90.33}, "sites": [["Au", "1a", 0, 0, 0], ["Au", "1a", 0.3577, 0.4255, 0.8687], ["Al", "1a", 0.3966, 0.0559, 0.4142], ["Al", "1a", 0.4071, 0.0209, 0.9009], ["Te", "1a", 0.1202, 0.3205, 0.2197], ["Te", "1a", 0.1418, 0.7823, 0.6772], ["Te", "1a", 0.6156, 0.7958, 0.1842], ["Te", "1a", 0.6692, 0.2647, 0.626]], "relaxed_in": "r²SCAN+rVV10", "starting_structure": "a calculated one from the Alexandria database"}, "values": {"mean_charges_e": {"Au": -0.5, "Al": 2.0, "Te": -0.75}, "charges_of_unlike_sites_e": {"Al1": 1.96, "Al2": 2.05, "Te1": -0.42, "Te2": -0.71, "Te3": -1.05, "Te4": -0.84}, "mean_basin_volumes_Å3": {"Au": 29.0, "Al": 7.8, "Te": 42.7}}, "ground_state": {"method": "r²SCAN+rVV10", "program": "our DFT code", "energy_above_hull_meV_per_atom": 56, "magnetic_order": "none"}, "notes_on_the_results": {"notes": ["The remaining notes are on the crystal's structure and ground state.", "Another structure of this formula, one from OQMD in space group Ibam, lies 49 meV per atom below the crystal."]}, "run_times": {"this_property": ["Our DFT code, r²SCAN+rVV10 single point with Bader charges (8 atoms, 168 k-points): 20 s on 16 vCPUs (AMD EPYC)."]}}